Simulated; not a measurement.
{"formula": "SrPtAl", "space_group": "Pbcm", "property": "plasma frequency and Fermi velocity", "method": {"name": "r²SCAN", "program": "The DFT code and BoltzTraP2 26.3.1", "known_error": "In our tests on 28 metals, its plasma frequencies missed the measured ones by 13% in the median and were mostly too high, most of all in the magnets Fe and FeSn, at 1.7 and 2.6 times the measured."}, "notes": ["BoltzTraP2 interpolated the bands from 347 irreducible k-points. The sums over the Fermi surface are at 300 K, without spin–orbit coupling. The plasma frequency is Drude's, unscreened. All electrons are taken to have one mean free path λ, which isn't calculated. Correlations that make electrons heavier are left out."], "caution": "The crystal's structure or ground state is in some doubt; see the notes after the results.", "structure": {"cell": {"a": 6.211, "b": 7.576, "c": 5.841}, "sites": [["Sr", "4d", 0.1383, 0.0888, 0.25], ["Pt", "4d", 0.3603, 0.4791, 0.25], ["Al", "4c", 0.5744, 0.25, 0]], "relaxed_in": "r²SCAN", "starting_structure": "a calculated one, made by putting other elements into a structure from the Materials Project or the Crystallography Open Database and relaxing it with the learned potential PET-OMat"}, "values": {"plasma_frequency_eV": 3.62, "rms_fermi_velocity_1e5_m_per_s": 5.4, "resistivity_times_mean_free_path_1e-16_ohm_m2": 22.6, "lowest_plasma_frequency_eV": 1.69, "highest_plasma_frequency_eV": 4.92, "resistivity_times_mean_free_path_along_best_axis_1e-16_ohm_m2": 13.7, "resistivity_times_mean_free_path_along_worst_axis_1e-16_ohm_m2": 78.6}, "ground_state": {"method": "r²SCAN", "program": "dft", "energy_above_hull_meV_per_atom": 16, "magnetic_order": "none"}, "notes_on_the_results": {"notes": ["The plasma frequency is 4.92 eV along b, 3.50 along c and 1.69 along a, with a root mean square of 3.62. On their own k-mesh, these sums have 0.39 states per eV and atom at the Fermi level.", "The resistivity times λ is 13.7 × 10⁻¹⁶ Ω m² along b, 21.1 along c and 78.6 along a, with a harmonic mean of 22.6.", "The remaining notes are on the crystal's structure and ground state.", "The crystal lies 16 meV per atom above another structure of this formula, one from Alexandria in space group P4/nmm."]}, "run_times": {"this_property": ["r²SCAN single point with band energies, 5 runs (12 atoms, 160 k-points): from 9 s (bands at 60 k-points) to 21 s (bands at 320 k-points) on 16 vCPUs (AMD EPYC), summing to 78 s.", "BoltzTraP2, band interpolation and Boltzmann transport, 3 runs (12 atoms): from 4 s (4 bands, 60 irreducible k-points) to 5 s (5 bands, 140 irreducible k-points) on 4 vCPUs (AMD EPYC), summing to 13 s.", "Together these used 22 vCPU-minutes."]}}